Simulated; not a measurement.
{"formula": "CuAlCr4Te8", "space_group": "F-43m", "property": "pair of antisites", "of": {"defect": "Al and Cu on each other's sites", "charge": 0}, "method": {"name": "r²SCAN+rVV10 supercell, relaxed in a fixed cell", "program": "dft", "known_error": "It wasn't checked against measurement; in our tests larger cells changed it by up to 0.52 eV, and may change it by more where the two atoms aren't neighbours or leave their sites."}, "notes": ["Two nearby atoms of unlike elements, from among Al, Cr, Cu and Te, were exchanged in an antiferromagnetic supercell of 84 atoms that repeats every 11.3 Å, and all atoms were relaxed in the fixed cell.", "Only the neutral defect was calculated, though in a crystal with a gap a charged one may cost less.", "An element's sites are numbered in the order in which the structure lists them.", "The values leave out spin–orbit coupling.", "The remaining notes are on the crystal's structure and ground state.", "The ground state's band edges weren't searched for again with spin–orbit coupling, so its gap with that may be too wide. The ground state's two gaps alone don't show whether spin–orbit coupling has inverted the bands.", "Without a U, the gap in r²SCAN+rVV10 of a compound with moments on an open d shell can be several times too narrow.", "With spin–orbit coupling a gap in r²SCAN+rVV10 is usually too narrow, unless the bands are inverted, so it needn't be nearer the real one than the gap without.", "r²SCAN+rVV10 can choose the wrong magnetic order, or give one to a crystal that really has none."], "caution": "The crystal's structure or ground state is in some doubt; see the notes after the results.", "values": {"energy_to_exchange_two_nearby_atoms_eV": 0.65}, "structure": {"cell": {"a": 11.305}, "sites": [["Cu", "4a", 0, 0, 0], ["Al", "4c", 0.25, 0.25, 0.25], ["Cr", "16e", 0.6285, 0.6285, 0.6285], ["Te", "16e", 0.384, 0.384, 0.384], ["Te", "16e", 0.8679, 0.8679, 0.8679]], "relaxed_in": "r²SCAN+rVV10", "starting_structure": "a calculated one, made by putting other elements into a structure from the Materials Project or the Crystallography Open Database and relaxing it with the learned potential PET-OMat"}, "ground_state": {"method": "r²SCAN+rVV10", "program": "dft", "energy_above_hull_meV_per_atom": 0, "magnetic_order": "antiferromagnetic", "kind_of_order_is_decided_in_this_method": false}, "notes_on_the_results": {"notes": ["The cheapest pair that stays exchanged is Al–Cu (4.90 Å), whose exchange takes 0.65 eV.", "The mean distance to the atoms that were nearest to each site goes from 2.62 to 2.57 Å with Cu on Al's site (4 Te) and from 2.59 to 2.63 Å with Al on Cu's site (4 Te).", "The crystal's gap in r²SCAN+rVV10 is 0.39 eV, and the swap leaves no level deep in it, and no free electrons or holes.", "A learned potential (PET-OMat) gave DFT its first guesses, and found no other low minimum by pushing the atoms around this pair, leaving aside any in which it goes back. Also relaxed: Al–Cr (4.70 Å), 0.15 eV higher; Cu–Te2 (6.07 Å) from a pushed guess, 4.83 eV higher; Cu–Te2 (6.07 Å) from its first guess, 4.93 eV higher; Cr–Te1 (4.93 Å) from a pushed guess, 4.99 eV higher; Cr–Te1 (4.79 Å) from a pushed guess, 5.07 eV higher; Cr–Te1 (4.93 Å) from its first guess, 5.14 eV higher; Cr–Te1 (4.79 Å) from its first guess, 5.18 eV higher. Cu–Te2 (2.59 Å), Cr–Te2 (2.71 Å) and Cr–Te1 (2.77 Å) don't count, since on relaxing one of the two atoms goes back to its own site. Further pairs were relaxed only with that potential, which puts Cr–Cu (4.68 Å), Al–Te1 (2.62 Å), Cu–Te1 (4.72 Å) and 3 more higher, though it can misrank them.", "The remaining notes are on the crystal's structure and ground state.", "The magnetic order is undecided, since the lowest states are too close to rank with confidence.", "The gap depends on the order: in r²SCAN+rVV10 and on the same k-points, another state, with a net moment of 12.0 μB per formula unit, has no gap."]}, "run_times": {"this_property": ["The learned potential PET-OMat, relaxations of a supercell with an antisite pair, 2 runs (84 atoms): 61 s (9 defect positions) and 2.1 min (5 defect positions) on 16 vCPUs.", "r²SCAN+rVV10 relaxation in a fixed cell, 14 runs (84 atoms, 6 k-points, spin-polarised): from 2.4 min (4 steps) to 14 min (25 steps) on 16 vCPUs (AMD EPYC), summing to 78 min.", "r²SCAN+rVV10 single point, 31 runs (spin-polarised): from 18 s (28 atoms, 18 k-points) to 4.9 min (84 atoms, 24 k-points) on 16 vCPUs (AMD EPYC), summing to 66 min.", "Together these used 39 vCPU-hours.", "Its runs, timed or not, include those on the perfect crystal."]}}